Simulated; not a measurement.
{"formula": "Sc3P2S", "space_group": "P-3m1", "property": "optical response and colour of a metal", "method": {"name": "r²SCAN", "program": "dft", "known_error": "In our tests on 21 metals, its reflectance near 633 nm missed the measured one by 4 percentage points in the median, but by 19 to 28 in copper, TiN and AuAl₂, and in an earlier test by 38 in VN."}, "notes": ["The spectrum is that of independent particles, without local fields or spin–orbit coupling. The free electrons' damping isn't calculated, but taken as 0.1 eV. The transitions between bands are smeared by 0.1 eV, and their lifetimes, which would smooth peaks and dips, are left out.", "A reflectance is a flat surface's at normal incidence, and the colour is that of its mirror reflection in daylight. They and ε are means over polarisations. The film is free-standing and has that mean ε, and the sunlight is AM1.5G. The sphere is far smaller than the wavelength, and a value for a range is a mean over photon energy.", "The lowest plasmon is taken as the first energy at which ε₁ rises through zero with an ε₂ under 2, or under 5 if that zero is sharp. The strongest peak of energy loss can lie far higher."], "structure": {"cell": {"a": 3.737, "c": 9.17}, "sites": [["Sc", "1a", 0, 0, 0], ["Sc", "2d", "1/3", "2/3", 0.3247], ["P", "2d", "1/3", "2/3", 0.832], ["S", "1b", 0, 0, 0.5]], "relaxed_in": "r²SCAN", "starting_structure": "a calculated one from the Open Quantum Materials Database"}, "values": {"unscreened_plasma_energy_of_free_electrons_eV": 4.08, "least_unscreened_plasma_energy_over_polarisations_eV": 3.33, "polarisation_of_plasmon_and_onset": "across c", "lowest_plasmon_eV": 1.25, "interband_onset_eV": null, "width_of_clear_window_above_plasmon_eV": 0.0, "reflectance_percent": {"450 nm": 35, "550 nm": 31, "633 nm": 30, "650 nm": 29}, "permittivity_at_633_nm": {"ε1": 7.7, "ε2": 6.7}, "interband_ε2": {"0.5 eV": 32, "0.75 eV": 5.3, "1 eV": 1.9, "1.25 eV": 1.3, "1.5 eV": 3.2, "2 eV": 6.8, "3 eV": 9.7, "5 eV": 8.4}, "colour_CIELAB": {"L*": 63, "a*": 2, "b*": -4, "C*": 4}, "sunlight_absorbed_by_an_opaque_piece_percent": 59, "daylight_through_a_10_nm_film_percent": 48, "width_of_hyperbolic_range_eV": 0.0, "absorption_of_a_small_sphere_in_water_um2_per_um3": {"400 to 700 nm": 11, "700 to 1350 nm": 15}, "mean_interband_ε2_from_800_to_2500_nm": 5.3}, "ground_state": {"method": "r²SCAN", "program": "dft", "energy_above_hull_meV_per_atom": 11, "magnetic_order": "none"}, "notes_on_the_results": {"notes": ["The free electrons' plasma energy is 4.08 eV (4.4 across c and 3.3 along c). The plasmon is given for light polarised across c, where the crystal conducts best. With the transitions between bands, the lowest plasmon lies at 1.25 eV, where that polarisation's ε₁ rises through zero and ε₂, with the free electrons' part, is 2.0. By axis, the lowest plasmons are: 1.25 eV across c and 1.32 eV along c.", "Up to 8 eV, the mean ε₂ of the transitions between bands has local peaks of 46 at 0.4 eV and 10 at 3.7 eV. For light polarised across c, the ε₂ of the transitions between bands is already over 1 at 0.3 eV, the lowest energy that is looked at, so no onset is given. But it falls under 1 higher up. Counting only energies below 5 eV, it stays there longest from 0.98 eV, and that stretch ends at 1.26 eV. It stays under 1 from the plasmon up to 1.26 eV, which is a clear window of 0.00 eV, less than the transitions are smeared by.", "Between 0.5 and 5 eV, a small sphere of it in water absorbs with its most prominent peak at 1.16 eV, where its cross-section for each volume is 50 μm² per μm³ and ε is −3.0 + 2.0i for the polarisation that absorbs most. The sphere's plasmon needs ε₁ near −3.5 and a small ε₂.", "From 5.98 eV to 6.40 eV, ε₁ is negative for one polarisation and positive for another, and that is the widest of several such stretches. But to count as hyperbolic it has to be larger in size than ε₂ in both, and no such range is 0.05 eV wide. Within that stretch it comes nearest at 6.23 eV, where ε is 0.58 + 7.1i across c and −0.51 + 6.3i along c.", "The remaining notes are on the crystal's structure and ground state.", "The crystal lies 11 meV per atom above another structure of this formula, one from OQMD in space group Immm."]}, "run_times": {"this_property": ["r²SCAN single point with independent-particle optics (6 atoms, 576 k-points, 73 bands, k·p interpolation between the k-points): 34 s on 4 vCPUs (AMD EPYC)."]}}